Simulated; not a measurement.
{"formula": "C11H12ClFN2O2", "space_group": "P-1", "property": "relaxed structure and formation energy", "method": {"name": "r²SCAN+rVV10", "program": "dft", "known_error": "On molecular and organic crystals with hydrogen in our tests, none with a Hubbard U, it put 14 formation energies 0.1 eV per atom below their measured enthalpies, and made volumes 5% too small, on average. Its competing phases and elements may have used any of our builds. Put on one zero, their energies agreed within 0.13 meV per atom in nine of ten, but about one magnetic run in fifty ended in another state."}, "notes": ["The hull is built from a list of measured and predicted phases of these elements, in the same method. Most of those were relaxed by a learned potential and then loosely by DFT, which in a few left the potential's cell as it was.", "The formation energy leaves out zero-point energy, which matters with so much hydrogen, and in our tests those of compounds rich in N–H bonds lay 0.06 to 0.19 eV per atom below their measured enthalpies.", "The cohesive energy is relative to free atoms, and not to free molecules.", "An organic compound can lie far above the hull and still keep, since its bonds change only over high barriers.", "The groups are judged by their atoms' distances, and leave out bonds to metals.", "A label such as C1 counts that element's sites, in the structure's order.", "The formation energy is relative to graphite, H₂ molecules, O₂ molecules, N₂ molecules, Cl₂ molecules and F₂ molecules.", "Our list of phases has no other structure of this formula, so none was compared.", "In a crystal of molecules, the gap in r²SCAN+rVV10 was typically 35 to 45% narrower than by G₀W₀ in our tests."], "values": {"formation_energy_eV_per_atom": -0.331, "energy_above_hull_meV_per_atom": 235, "cohesive_energy_eV_per_atom": 4.82, "band_gap_eV": 3.02, "gap_is_direct": false, "least_direct_gap_eV": 3.04, "density_g_per_cm3": 1.59, "volume_Å3_per_atom": 9.34, "magnetic_order": "none", "covalent_groups_of_non_metals_per_formula_unit": {"C7H7ClFN": 1, "C4H5NO2": 1}, "dimensions_of_bonding": 0, "is_polar": false, "nearest_neighbours_Å": {"H–N": 1.01, "C–H": 1.08, "C–O": 1.22, "C–F": 1.35, "C–N": 1.35, "C–C": 1.38, "C–Cl": 1.73}, "neighbours": {"C1": "3 H (1 at 1.09 and 2 at 1.10 Å) and 1 C at 1.50 Å", "C2": "1 N at 1.35 Å and 2 C at 1.41 and 1.42 Å", "C3": "3 C (1 at 1.38, 1 at 1.42 and 1 at 1.50 Å)", "C4 and C6": "1 H at 1.08 Å and 2 C at 1.38 to 1.41 Å (C–C–C 120 to 121°)", "C5": "1 F at 1.35 Å and 2 C at 1.38 and 1.39 Å", "C7": "2 C at 1.39 Å (119° apart) and 1 Cl at 1.73 Å", "C8 and C11": "2 H at 1.09 Å (107° apart) and 2 C at 1.51 to 1.53 Å (C–C–C 105°)", "C9 and C10": "1 O at 1.22 Å, 1 N at 1.37 to 1.38 Å and 1 C at 1.51 Å", "H1, H2, H3, H4, H7, H8, H9, H10 and H11": "1 C at 1.08 to 1.10 Å", "H5, H6 and H12": "1 N at 1.01 to 1.03 Å, facing 1 O at 1.92 to 1.97 Å (N–H···O 146 to 168°)", "O1 and O2": "1 C at 1.22 Å", "N1": "2 H at 1.01 Å (118° apart) and 1 C at 1.35 Å", "N2": "1 H at 1.03 Å and 2 C at 1.37 and 1.38 Å (C–N–C 114°)", "Cl": "1 C at 1.73 Å", "F": "1 C at 1.35 Å"}, "lowest_mixture_of_other_formulas": [{"formula": "C", "share_of_atoms": 0.379}, {"formula": "H2O", "space_group": "R-3", "share_of_atoms": 0.207, "formation_energy_eV_per_atom": -1.067, "structure_is_from": "the Materials Project"}, {"formula": "NH4Cl", "space_group": "P-43m", "share_of_atoms": 0.207, "formation_energy_eV_per_atom": -0.706, "structure_is_from": "the Materials Project"}, {"formula": "NH4F", "space_group": "P-43m", "share_of_atoms": 0.207, "formation_energy_eV_per_atom": -0.962, "structure_is_from": "our own calculations"}], "energy_above_that_mixture_meV_per_atom": 235}, "structure": {"cell": {"a": 7.153, "b": 7.394, "c": 11.336, "alpha": 72.03, "beta": 84.59, "gamma": 71.76}, "sites": [["C", "2i", 0.0116, 0.1155, 0.1424], ["C", "2i", 0.0201, 0.2396, 0.3254], ["C", "2i", 0.0422, 0.7215, 0.7973], ["C", "2i", 0.0408, 0.6077, 0.617], ["C", "2i", 0.1557, 0.5299, 0.8563], ["C", "2i", 0.1557, 0.4182, 0.6794], ["C", "2i", 0.2129, 0.3769, 0.8011], ["C", "2i", 0.3557, 0.5075, 0.206], ["C", "2i", 0.3978, 0.5203, 0.3304], ["C", "2i", 0.4438, 0.8062, 0.6633], ["C", "2i", 0.4609, 0.2912, 0.2099], ["H", "2i", -0.0013, 0.642, 0.5214], ["H", "2i", 0.044, 0.8314, 0.9522], ["H", "2i", 0.0487, 1.005, 0.8045], ["H", "2i", 0.1715, 0.0503, 0.1389], ["H", "2i", 0.1829, 0.9447, 0.3471], ["H", "2i", 0.189, 0.0314, 0.4717], ["H", "2i", 0.2046, 0.3001, 0.6357], ["H", "2i", 0.1965, 0.5496, 0.1942], ["H", "2i", 0.3616, 0.2111, 0.2], ["H", "2i", 0.409, 0.6162, 0.1335], ["H", "2i", 0.4257, 0.7248, 0.8607], ["H", "2i", 0.4412, 0.6866, 0.5141], ["O", "2i", 0.3408, 0.9768, 0.6209], ["O", "2i", 0.3466, 0.6675, 0.3671], ["N", "2i", 0.1378, 0.0569, 0.3859], ["N", "2i", 0.4932, 0.6645, 0.6004], ["Cl", "2i", 0.3588, 0.1436, 0.883], ["F", "2i", 0.2177, 0.4891, 0.9732]], "relaxed_in": "r²SCAN+rVV10", "before_relaxation": {"source": "a measured one from the Crystallography Open Database", "space_group": "P-1", "cell": {"a": 7.385, "b": 7.439, "c": 11.557, "alpha": 73.1, "beta": 85.93, "gamma": 71.37}, "sites": [["C", "2i", 0.0129, 0.1087, 0.1431], ["C", "2i", 0.0164, 0.2404, 0.3221], ["C", "2i", 0.0431, 0.7262, 0.7976], ["C", "2i", 0.0441, 0.6046, 0.6233], ["C", "2i", 0.156, 0.5372, 0.8567], ["C", "2i", 0.1577, 0.418, 0.6857], ["C", "2i", 0.2139, 0.3829, 0.8045], ["C", "2i", 0.354, 0.5001, 0.2119], ["C", "2i", 0.3972, 0.5151, 0.3337], ["C", "2i", 0.4431, 0.8092, 0.6614], ["C", "2i", 0.459, 0.2848, 0.2151], ["H", "2i", 0.0047, 0.6295, 0.5419], ["H", "2i", 0.0361, 0.8464, 0.9382], ["H", "2i", 0.0359, 0.9973, 0.8137], ["H", "2i", 0.1503, 0.0518, 0.1414], ["H", "2i", 0.1698, 0.9664, 0.3519], ["H", "2i", 0.1736, 0.0392, 0.4585], ["H", "2i", 0.1988, 0.3149, 0.6525], ["H", "2i", 0.2203, 0.5325, 0.2013], ["H", "2i", 0.3779, 0.2141, 0.2061], ["H", "2i", 0.4013, 0.5916, 0.1489], ["H", "2i", 0.4471, 0.7271, 0.8474], ["H", "2i", 0.451, 0.6824, 0.5287], ["O", "2i", 0.3395, 0.9766, 0.6209], ["O", "2i", 0.345, 0.662, 0.3702], ["N", "2i", 0.1336, 0.0595, 0.3842], ["N", "2i", 0.4917, 0.6667, 0.5993], ["Cl", "2i", 0.3584, 0.1527, 0.8867], ["F", "2i", 0.2156, 0.5015, 0.9719]]}}, "measured": ["Measured at 120 K: a = 7.385 Å, b = 7.439 Å, c = 11.557 Å, α = 73.10°, β = 85.93° and γ = 71.37° (Mayes et al., Acta Crystallographica E, 2008; COD 2218767). The relaxed volume is 5.9% smaller. In the measured cell, the relaxed fractional coordinates put every atom but H within 0.09 Å of its measured place, and every H within 0.25 Å. A measured place of H is often rough, above all where it was found with X-rays, which hardly see H and put it too near the atom that it is bonded to."], "notes_on_the_results": {"notes": ["DFT reaches this structure both by itself and after a learned potential has taken the relaxation's first steps. No distortion of lower symmetry was looked for, except any that an order of spins or orbitals brings, so the crystal may be unstable against one.", "Its volume ends 6% smaller than in the measured structure from which it began. The calculation leaves out thermal and zero-point expansion.", "The strongest bonds, judged by their lengths, form separate C₇H₇NClF and C₄H₅O₂N groups, and the shortest contact between those is H–O at 1.92 Å. That joins two of one kind of part, and not parts of different kinds. Between atoms other than H it is O–N at 2.86 Å.", "The NH₄F in the mixture lies 11 meV per atom below a measured form, which is in space group P6_3mc (COD 2107259).", "No moments survive from a start with parallel spins.", "The band gap is indirect, from the zone-boundary point k = (0.5, 0, 0) to a point near k = (−0.13, 0.07, 0.17). The least direct gap lies at the zone-boundary point k = (0.5, 0, 0). Here k is in the reciprocal axes of the conventional cell."]}, "run_times": {"relaxation_and_ground_state": ["The learned potential PET-MAD, first guess at the structure, which DFT may not use (58 atoms): 42 s on 4 vCPUs (AMD EPYC).", "r²SCAN+rVV10 single point, 2 runs (58 atoms, 18 k-points, spin-polarised): 9 to 12 s each on 16 vCPUs (AMD EPYC).", "r²SCAN+rVV10 relaxation, 4 runs (58 atoms): from 12 s (18 k-points, 2 steps) to 31 s (18 k-points, 15 steps) on 16 vCPUs (AMD EPYC), summing to 96 s.", "r²SCAN+rVV10 single point with band energies, 2 runs (58 atoms, 18 k-points): 17 s (bands at 53 k-points) and 27 s (bands at 110 k-points) on 16 vCPUs (AMD EPYC).", "Together these used 46 vCPU-minutes."]}}